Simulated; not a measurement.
{"formula": "Mn5In3O12", "space_group": "P1", "property": "band gap", "method": {"name": "HSE06, without phonons or spin–orbit coupling", "program": "dft", "known_error": "In our tests HSE06 and r²SCAN disagreed on which magnets are half-metals, as on Co₂MnSi and Co₂FeSi, and we have no test of one spin's gap against measurement."}, "notes": ["HSE06 exaggerates a metal's splitting of the spins, and can make a half-metal of one that really has no such gap, or no moments.", "The calculation keeps the crystal's symmetry, so it could miss a gap that needs orbitals or charges to order, or atoms to pair.", "The remaining notes are on the crystal's structure and ground state.", "r²SCAN+U can choose the wrong magnetic order, or give one to a crystal that really has none."], "caution": "The crystal's structure or ground state is in some doubt; see the notes after the results.", "structure": {"cell": {"a": 5.119, "b": 5.329, "c": 7.789, "alpha": 89.85, "beta": 88.8, "gamma": 89.76}, "sites": [["Mn", "1a", 0, 0, 0], ["Mn", "1a", 0.0034, 0.9987, 0.5072], ["Mn", "1a", 0.0181, 0.4478, 0.7612], ["Mn", "1a", 0.4959, 0.4978, 0.002], ["Mn", "1a", 0.5006, 0.4983, 0.5096], ["In", "1a", 0.4789, 0.9399, 0.7485], ["In", "1a", 0.523, 0.0593, 0.2624], ["In", "1a", 0.9745, 0.5587, 0.2453], ["O", "1a", 0.1279, 0.9374, 0.2719], ["O", "1a", 0.191, 0.6937, 0.9457], ["O", "1a", 0.1979, 0.7024, 0.5841], ["O", "1a", 0.3075, 0.1931, 0.9316], ["O", "1a", 0.3135, 0.1906, 0.559], ["O", "1a", 0.37, 0.4393, 0.2381], ["O", "1a", 0.6246, 0.56, 0.7727], ["O", "1a", 0.6972, 0.7973, 0.0813], ["O", "1a", 0.7002, 0.7963, 0.443], ["O", "1a", 0.7984, 0.2962, 0.0689], ["O", "1a", 0.8032, 0.2951, 0.4262], ["O", "1a", 0.8746, 0.0626, 0.7372]], "relaxed_in": "r²SCAN+U (U = 1.7 eV on Mn)", "starting_structure": "a calculated one from the Alexandria database"}, "values": {"band_gap_eV": 0.0, "gap_of_one_spin_eV": 4.5, "sizes_of_the_largest_moments_within_atomic_spheres_μB": {"Mn": 4.18}}, "ground_state": {"method": "r²SCAN+U", "program": "dft", "energy_above_hull_meV_per_atom": 58, "band_gap_eV": 0.0, "magnetic_order": "ferromagnetic", "kind_of_order_is_decided_in_this_method": false}, "notes_on_the_results": {"notes": ["It is a half-metal in HSE06: the minority spin has a gap of 4.50 eV, with the Fermi level about 2.8 eV above the gap's lower edge.", "In r²SCAN+U it is a half-metal too.", "The remaining notes are on the crystal's structure and ground state.", "The magnetic order is undecided, since the lowest states are too close to rank with confidence.", "The crystal comes out as a metal with its U, which suits insulators: a U favours moments, and an order of charges or orbitals that would open a gap can be missed."]}, "run_times": {"this_property": ["HSE06 single point with band energies, 2 runs (20 atoms, 72 k-points, bands at 11 k-points, spin-polarised): 2.4 to 2.9 min each on 16 vCPUs (AMD EPYC).", "PBEsol+U single point, 6 runs (20 atoms, 12 k-points, spin-polarised): 10 to 15 s each on 4 vCPUs (AMD EPYC), summing to 75 s.", "PBEsol+U search for the lowest filling of the orbitals (20 atoms, 12 k-points, spin-polarised, light settings): 1.7 min on 4 vCPUs (AMD EPYC).", "Together these used 97 vCPU-minutes."]}}